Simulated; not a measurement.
{"formula": "LiPdPt6", "space_group": "Fm-3m", "property": "plasma frequency and Fermi velocity", "method": {"name": "r²SCAN", "program": "The DFT code and BoltzTraP2 26.3.1", "known_error": "In our tests on 28 metals, its plasma frequencies missed the measured ones by 13% in the median and were mostly too high, most of all in the magnets Fe and FeSn, at 1.7 and 2.6 times the measured."}, "notes": ["BoltzTraP2 interpolated the bands from 969 irreducible k-points. The sums over the Fermi surface are at 300 K, without spin–orbit coupling. The plasma frequency is Drude's, unscreened. All electrons are taken to have one mean free path λ, which isn't calculated. Correlations that make electrons heavier are left out."], "structure": {"cell": {"a": 7.782}, "sites": [["Li", "4a", 0, 0, 0], ["Pd", "4b", 0.5, 0.5, 0.5], ["Pt", "24d", 0, 0.25, 0.25]], "relaxed_in": "r²SCAN", "starting_structure": "a calculated one from the Open Quantum Materials Database"}, "values": {"plasma_frequency_eV": 6.28, "rms_fermi_velocity_1e5_m_per_s": 4.46, "resistivity_times_mean_free_path_1e-16_ohm_m2": 6.47}, "ground_state": {"method": "r²SCAN", "program": "dft", "energy_above_hull_meV_per_atom": 0, "magnetic_order": "none"}, "notes_on_the_results": {"notes": ["On their own k-mesh, these sums have 1.12 states per eV and atom at the Fermi level."]}, "run_times": {"this_property": ["r²SCAN single point with band energies, 3 runs (8 atoms, 7×7×7 k-mesh): from 10 s (bands at 72 k-points) to 13 s (bands at 35 k-points) on 4 vCPUs, summing to 34 s.", "r²SCAN single point with band energies, 6 runs (8 atoms, 7×7×7 k-mesh): from 7 s (bands at 320 k-points) to 19 s (bands at 969 k-points) on 16 vCPUs (Intel Xeon), summing to 69 s.", "BoltzTraP2, band interpolation and Boltzmann transport, 5 runs (8 atoms, 15 bands): from 14 s (35 irreducible k-points) to 35 s (969 irreducible k-points) on 4 vCPUs (AMD EPYC), summing to 1.9 min.", "Together these used 28 vCPU-minutes."]}}